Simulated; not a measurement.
{"formula": "Cr5Ir6Si", "space_group": "Immm", "property": "plasma frequency and Fermi velocity", "method": {"name": "r²SCAN", "program": "The DFT code and BoltzTraP2 26.3.1", "known_error": "In our tests on 28 metals, its plasma frequencies missed the measured ones by 13% in the median and were mostly too high, most of all in the magnets Fe and FeSn, at 1.7 and 2.6 times the measured."}, "notes": ["BoltzTraP2 interpolated the bands from 756 irreducible k-points. The sums over the Fermi surface are at 300 K, without spin–orbit coupling. The plasma frequency is Drude's, unscreened. All electrons are taken to have one mean free path λ, which isn't calculated. Correlations that make electrons heavier are left out.", "These are the figures of the magnetic order that is given, and can change much with that order.", "The remaining notes are on the crystal's structure and ground state.", "r²SCAN can give a metal moments that are too large, or that the real one lacks, and can choose the wrong order.", "r²SCAN's large moments on Cr made several metals' volumes over 5% too large in our tests."], "structure": {"cell": {"a": 3.985, "b": 6.893, "c": 11.794}, "sites": [["Cr", "2a", 0, 0, 0], ["Cr", "4i", 0, 0, 0.3119], ["Cr", "4j", 0.5, 0, 0.1503], ["Ir", "4h", 0, 0.2136, 0.5], ["Ir", "8l", 0, 0.2714, 0.1662], ["Si", "2d", 0.5, 0, 0.5]], "relaxed_in": "r²SCAN", "starting_structure": "a calculated one from the Alexandria database"}, "values": {"plasma_frequency_eV": 2.88, "rms_fermi_velocity_1e5_m_per_s": 3.16, "resistivity_times_mean_free_path_1e-16_ohm_m2": 20.0, "lowest_plasma_frequency_eV": 1.78, "highest_plasma_frequency_eV": 3.58, "resistivity_times_mean_free_path_along_best_axis_1e-16_ohm_m2": 13.2, "resistivity_times_mean_free_path_along_worst_axis_1e-16_ohm_m2": 52.0}, "ground_state": {"method": "r²SCAN", "program": "dft", "energy_above_hull_meV_per_atom": 0, "magnetic_order": "antiferromagnetic"}, "notes_on_the_results": {"notes": ["The plasma frequency is 3.58 eV along b, 2.97 along a and 1.78 along c, with a root mean square of 2.88. On their own k-mesh, these sums have 0.43 states per eV and atom at the Fermi level.", "The resistivity times λ is 13.2 × 10⁻¹⁶ Ω m² along b, 18.0 along a and 52.0 along c, with a harmonic mean of 20.0."]}, "run_times": {"this_property": ["r²SCAN single point with band energies, 13 runs (24 atoms, 270 k-points, spin-polarised): from 49 s (bands at 54 k-points) to 2.4 min (bands at 252 k-points) on 16 vCPUs (AMD EPYC), summing to 20 min.", "BoltzTraP2, band interpolation and Boltzmann transport, 4 runs (24 atoms): from 6 s (28 bands, 120 irreducible k-points) to 12 s (30 bands, 756 irreducible k-points) on 4 vCPUs (AMD EPYC), summing to 31 s.", "Together these used 5.4 vCPU-hours."]}}